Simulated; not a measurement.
{"formula": "LiNpHfS4", "space_group": "Imma", "property": "Bader charges", "method": {"name": "r²SCAN, with Bader's analysis of the density", "program": "our DFT code", "known_error": "In our tests on over 100 crystals, our DFT code's and VASP's mean charges of an element differed by 0.01 e in the median, and by about 0.3 e at most, in perchlorates, where our DFT code's match a calculation with all the electrons."}, "notes": ["A Bader charge is not an oxidation state: in a salt it's usually smaller, and in an alloy it also counts how the atoms share the space.", "Our own script averages the atoms' charges, and gives any maximum of the density on a bond between two like atoms of a non-metal or metalloid to those atoms.", "Electrons between the atoms, as in an electride, count as an atom's unless the density has a maximum there.", "The values leave out spin–orbit coupling.", "The remaining notes are on the crystal's structure and ground state.", "A partly filled 5f shell has several states in r²SCAN, and a calculation can end in one that is up to 0.1 eV per atom above the lowest, with another gap and another ranking of the magnetic orders.", "The ground state's moments on neptunium are the spins alone, without the orbital moments that spin–orbit coupling brings. The real moments on neptunium, and their order, may be quite different, or they may vanish.", "r²SCAN puts the filled 5f levels of neptunium too high and the empty ones too low, which can close a gap, and then makes its magnetic order unreliable.", "r²SCAN can give a metal moments that are too large, or that the real one lacks, and can choose the wrong order."], "caution": "The crystal's structure or ground state is in some doubt; see the notes after the results.", "structure": {"cell": {"a": 7.489, "b": 8.093, "c": 11.068}, "sites": [["Li", "4e", 0, 0.25, 0.6222], ["Np", "4a", 0, 0, 0], ["Hf", "4c", 0.25, 0.25, 0.25], ["S", "8h", 0, 0.0305, 0.2519], ["S", "8i", 0.2509, 0.25, 0.0206]], "relaxed_in": "r²SCAN", "starting_structure": "a calculated one from the Alexandria database"}, "values": {"mean_charges_e": {"Li": 0.9, "Np": 1.91, "Hf": 2.25, "S": -1.27}, "mean_basin_volumes_Å3": {"Li": 4.2, "Np": 20.6, "Hf": 12.4, "S": 32.4}}, "ground_state": {"method": "r²SCAN", "program": "our DFT code", "energy_above_hull_meV_per_atom": 35, "magnetic_order": "ferromagnetic", "kind_of_order_is_decided_in_this_method": false}, "notes_on_the_results": {"notes": ["The remaining notes are on the crystal's structure and ground state.", "The magnetic order is undecided, since the lowest states are too close to rank with confidence.", "The ground state's bands, in r²SCAN, touch or overlap only slightly, and that functional can close a real gap.", "Spin–orbit coupling takes the ground state's density of states at the Fermi level from 0.04 to 0.07 per eV per atom."]}, "run_times": {"this_property": ["Our DFT code, r²SCAN single point with Bader charges (14 atoms, 288 k-points, spin-polarised): 1.8 min on 16 vCPUs (Intel Xeon)."]}}